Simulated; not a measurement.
{"formula": "SrLaAlS4", "space_group": "P2_1/m", "property": "Seebeck coefficient against doping and temperature", "of": {"carriers": "electrons"}, "method": {"name": "Boltzmann equation at a constant relaxation time, on HSE06's bands with spin–orbit coupling, as our own script fitted them to its levels and r²SCAN's", "program": "The DFT code and BoltzTraP2 26.3.1", "known_error": "In our only tests with gaps over 1 eV in r²SCAN, on three oxides and TiCoSb, whose gaps reach 2.2 eV, it fell short of all 14 measured coefficients, typically by a third."}, "notes": ["BoltzTraP2 interpolated the bands from 401 k-points that symmetry leaves distinct, and misses further points near the edges by about 2 meV.", "Each mass is that of one parabolic band with as many electrons and the same conductivity or Seebeck coefficient.", "The values without an axis are for grains of all orientations side by side. In so low a symmetry the axes are the conductivity's principal ones, which are found anew at each doping and temperature.", "While one sign of carrier conducts, the coefficient depends on how the relaxation time changes with energy, and not on its length. The second set of values has scattering in proportion to the density of states, which in doped crystals missed measurements by more, nearly always falling short, and sometimes had the wrong sign.", "Doping only moves the Fermi level in the static crystal's bands, which is crude at 10²¹ per cm³. Phonon drag and polarons are left out, and whether the crystal can be so doped or so heated isn't calculated.", "The remaining notes are on the crystal's structure and ground state.", "The gap in r²SCAN is typically 20 to 30% too narrow, by our tests."], "caution": "Some of these results are doubtful; see the notes after them.", "values": {"net_doping_per_cm3": [1e+18, 1e+19, 1e+20, 1e+21], "seebeck_coefficient_microvolt_per_K": {"300 K": [-420, -228, -84, null], "600 K": [-516, -321, -146, null], "900 K": [-570, -373, -186, null]}, "seebeck_coefficient_with_scattering_by_density_of_states_microvolt_per_K": {"300 K": [-373, -182, -55, null], "600 K": [-465, -270, -108, null], "900 K": [-520, -323, -143, null]}, "seebeck_coefficient_by_axis_microvolt_per_K": {"best conducting": {"300 K": [-419, -226, -83, null], "600 K": [-514, -319, -144, null], "900 K": [-569, -372, -185, null]}, "second": {"300 K": [-416, -224, -81, null], "600 K": [-512, -317, -142, null], "900 K": [-566, -369, -182, null]}, "third": {"300 K": [-429, -235, -89, null], "600 K": [-525, -330, -153, null], "900 K": [-578, -381, -192, null]}}, "conductivity_over_relaxation_time_1e18_per_ohm_m_s": {"300 K": [0.049, 0.49, 4.4, null], "600 K": [0.046, 0.46, 4.5, null], "900 K": [0.045, 0.45, 4.4, null]}, "conductivity_over_relaxation_time_by_axis_1e18_per_ohm_m_s": {"best conducting": {"300 K": [0.063, 0.63, 5.6, null], "600 K": [0.059, 0.59, 5.6, null], "900 K": [0.057, 0.56, 5.5, null]}, "second": {"300 K": [0.049, 0.48, 4.3, null], "600 K": [0.045, 0.45, 4.3, null], "900 K": [0.043, 0.43, 4.1, null]}, "third": {"300 K": [0.035, 0.35, 3.4, null], "600 K": [0.035, 0.35, 3.6, null], "900 K": [0.036, 0.36, 3.6, null]}}, "fermi_level_above_the_conduction_band_bottom_eV": {"300 K": [-0.06, 0.0, 0.12, null], "600 K": [-0.18, -0.06, 0.1, null], "900 K": [-0.32, -0.14, 0.08, null]}, "conductivity_mass_in_electron_masses": {"300 K": [0.57, 0.58, 0.64, null], "600 K": [0.61, 0.61, 0.63, null], "900 K": [0.63, 0.63, 0.64, null]}, "seebeck_mass_in_electron_masses": {"300 K": [0.57, 0.56, 0.63, null], "600 K": [0.6, 0.6, 0.63, null], "900 K": [0.61, 0.61, 0.61, null]}, "highest_power_factor_over_relaxation_time_1e10_W_per_m_K2_s": {"300 K": 3.1, "600 K": 9.6, "900 K": 16}, "doping_at_that_power_factor_per_cm3": {"300 K": 1e+20, "600 K": 1e+20, "900 K": 2e+20}, "seebeck_coefficient_at_that_power_factor_microvolt_per_K": {"300 K": -70, "600 K": -126, "900 K": -149}, "with_a_coefficient_of_at_least_100_microvolt_per_K": {"highest_power_factor_over_relaxation_time_1e10_W_per_m_K2_s": {"300 K": 3.1}, "doping_at_that_power_factor_per_cm3": {"300 K": 5e+19}, "seebeck_coefficient_at_that_power_factor_microvolt_per_K": {"300 K": -112}}, "gap_of_these_bands_eV": 2.63}, "structure": {"cell": {"a": 6.668, "b": 6.667, "c": 8.18, "beta": 107.58}, "sites": [["Sr", "2e", 0.2366, 0.25, 0.434], ["La", "2e", 0.2776, 0.25, 0.9466], ["Al", "2e", 0.7327, 0.25, 0.8066], ["S", "2e", 0.9214, 0.25, 0.0832], ["S", "2e", 0.9314, 0.25, 0.6327], ["S", "4f", 0.4969, 0.0035, 0.246]], "relaxed_in": "r²SCAN", "starting_structure": "a calculated one from the Alexandria database"}, "ground_state": {"method": "r²SCAN", "program": "dft", "energy_above_hull_meV_per_atom": 28, "magnetic_order": "none"}, "notes_on_the_results": {"notes": ["The bands are r²SCAN's, corrected by a fit to HSE06's own levels at 43 k-points. Near the edges the fit misses a point that is left out of it by about 7 meV, on average.", "The bands have a gap of 2.63 eV, against a gap of 2.16 eV in r²SCAN with spin–orbit coupling. HSE06 places f bands only roughly, so these results would be unreliable if the narrow f bands of La lay near a band edge, which this calculation doesn't tell.", "Within 0.3 eV of their bottom, the conduction bands have minima at the zone-boundary point k = (0.5, 0, 0) (one valley). Here k is in the reciprocal axes of the conventional cell. Valleys with a barrier of under 15 meV between them count as one.", "A null Seebeck coefficient at one doping is where the Fermi level would lie over 0.5 eV beyond the gap, which wasn't calculated.", "The highest power factor is sought among the dopings of 10¹⁷ to 10²¹ per cm³ that give the coefficient the carriers' own sign, and leave the Fermi level within 0.5 eV of the gap. At 300 K its coefficient is under 100 μV/K in size, so the carriers' own conduction of heat would leave a poor thermoelectric."]}, "run_times": {"this_property": ["r²SCAN+SOC single point with band energies, 8 runs (14 atoms, 24 k-points): from 9 s (bands at 6 k-points) to 49 s (bands at 86 k-points) on 16 vCPUs (AMD EPYC), summing to 3.3 min.", "Gaussian-process model of a hybrid's correction to the bands, 3 runs: 2 s each on 4 vCPUs (AMD EPYC), summing to 6 s.", "HSE06+SOC single point with band energies, 2 runs (14 atoms, 12 k-points, light settings): 1.7 min (bands at 21 k-points) and 2.3 min (bands at 16 k-points) on 16 vCPUs.", "BoltzTraP2, band interpolation and Boltzmann transport (14 atoms, 9 bands, 401 irreducible k-points): 4 s on 4 vCPUs (AMD EPYC).", "BoltzTraP2, band interpolation and search for valleys (14 atoms, 9 bands, 401 irreducible k-points): 3 s on 4 vCPUs (AMD EPYC).", "Together these used 2.0 vCPU-hours."]}}